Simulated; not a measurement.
{"formula": "Mo3Sb7", "space_group": "Im-3m", "property": "sound speeds, the Debye temperature, and rough estimates of the thermal conductivity", "method": {"name": "Christoffel's equation for sound, starting from the crystal as relaxed in SCAN", "program": "VASP 6.6.1", "run_in": "SCAN", "by_quantity": ["Debye temperature, longitudinal speed of sound, transverse speed of sound: SCAN, from the elastic constants"], "in_general": "The elastic constants, from strained cells in the ground state's own method, give the speeds and the Debye temperature. Cahill's model gives the conductivity of a glass, and Slack's formula a rough one for the crystal, with no scattering calculated and the anharmonicity guessed from Poisson's ratio. In our test on 51 measured crystals, with r²SCAN's elastic constants, Slack's was typically off by a factor of 2.6, either way. The ground state's own program gives the stresses. Our own scripts fit the elastic constants to them, and apply the published formulas."}, "caution": "Some of these results are doubtful; see the notes after them.", "structure": {"cell": {"a": 9.56}, "sites": [["Mo", "12e", 0.3429, 0, 0], ["Sb", "12d", 0.25, 0, 0.5], ["Sb", "16f", 0.1609, 0.1609, 0.1609]], "relaxed_in": "SCAN", "starting_structure": "a calculated one from the Alexandria database"}, "values": {"longitudinal_sound_speed_of_a_polycrystal_in_km/s": 4.86, "shear_sound_speed_of_a_polycrystal_in_km/s": 2.54, "Debye_mean_of_the_sound_speeds_in_km/s": 2.83, "highest_sound_speed_in_any_direction_in_km/s": 5.07, "lowest_sound_speed_in_any_direction_in_km/s": 2.16, "acoustic_impedance_of_a_polycrystal_in_MRayl": 42.1, "Debye_temperature_from_the_elastic_constants_in_K": 302, "least_lattice_thermal_conductivity_at_300_K_by_Cahill's_model_in_W/(m_K)": 0.66, "lattice_thermal_conductivity_at_300_K_by_Slack's_formula_in_W/(m_K)": null}, "notes_on_the_results": {"notes": ["Sound, from the elastic constants by VASP's SCAN: in a polycrystal 4.86 km/s lengthwise and 2.54 in shear, from a bulk modulus of 130 GPa, a shear modulus of 56.1 GPa and a density of 8.67 g/cm³. Its acoustic impedance is 42.1 MRayl.", "The three waves' speeds in km/s are 4.60, 2.84 and 2.84 along a. Over all directions they range from 2.16 to 5.07.", "Debye temperature: 302 K, from a mean speed of 2.83 km/s, which is over the single crystal's directions and weights the slowest waves most.", "Cahill's model gives 0.66 W/(m K) at 300 K for the conductivity that its lattice would have as a glass, which is roughly the least that it could have.", "In SCAN it is a metal, whose electrons carry and scatter heat, so Slack's estimate is left out.", "A strain moves atoms by up to 0.15 Å, so a constant may depend on the strain's size."]}, "run_times": {"this_calculation": ["The learned potential PET-OMat, finite-difference Hessian to precondition DFT's relaxation, 3 runs (20 atoms): 8 to 13 s each on 4 vCPUs (AMD EPYC), summing to 30 s.", "VASP, SCAN relaxation in a fixed cell for the elastic constants, 2 runs (20 atoms, 7×7×7 k-mesh): 2.9 h (16 steps) and 3.9 h (18 steps) on 32 vCPUs.", "VASP, SCAN relaxation in a fixed cell for the elastic constants (20 atoms, 7×7×7 k-mesh, 5 steps): 46 min on 16 vCPUs (AMD EPYC).", "VASP, SCAN single point for the elastic constants (20 atoms, 7×7×7 k-mesh): 19 min on 16 vCPUs (AMD EPYC).", "Together these used 236 vCPU-hours."]}}